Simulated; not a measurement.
{"formula": "HoNi4B", "space_group": "P6/mmm", "property": "orbital make-up of the electronic states", "method": {"name": "r²SCAN, with Löwdin's projections of the states", "program": "our DFT code", "known_error": "In our tests on 61 crystals, our DFT code and VASP agreed within 0.05 eV on a centre and 1 point on a share nine times in ten, but another choice of orbitals often changes a share by 10 to 60% of itself, and typically moves a centre by 0.1 eV, or by 0.3 for an early metal's d and 0.7 for a metal's p."}, "notes": ["Our DFT code projects the states on free atoms' orbitals, made orthogonal by Löwdin's method, and our own script averages over energy, so counts and shares are approximate.", "A shell's centre is the mean energy of the middle 80% of its filled states, over all its element's atoms, and its marks are the means around their 10% and 90% points. Its count includes its share of the bonds, so a formally empty shell has one too.", "Energies are from the Fermi level, and states are counted down to −12 eV, or −17 for Ho 5d and B 2p. A shell may have gaps between its marks, so its centre is a mean and needn't be a level. Weight in a distant band can pull a mark far out, and the centre too.", "Densities of states are of both spins, and are converged to about 5%, except beside narrow peaks and in dips. Those at the Fermi level are averaged over about 0.1 eV, so beside a steep edge they take in its tail.", "The rest of the states lies in shells that aren't named, such as most elements' outer s, or in no orbital, as between the atoms. Most metals' empty p shells aren't projected on, so their neighbours' counts and shares take in part of that weight.", "The d shell of Ho is wide enough to take in part of the neighbours' states, so its weight in the filled states and at the Fermi level can be too high.", "The remaining notes are on the crystal's structure and ground state.", "Ho is calculated as trivalent, with its 4f electrons held in the core, so their moment and levels are left out. Its PAW file is pslibrary's, regenerated with an added f projector that was set by agreement with VASP."], "values": {"filled_shells": {"Ho 5d": {"electrons_per_atom": 2.3, "centre_eV": -3.07, "lower_mark_eV": -6.6, "upper_mark_eV": -0.9}, "Ni 3d": {"electrons_per_atom": 8.8, "centre_eV": -2.18, "lower_mark_eV": -4.0, "upper_mark_eV": -0.7}, "B 2p": {"electrons_per_atom": 2.7, "centre_eV": -4.57, "lower_mark_eV": -6.9, "upper_mark_eV": -1.5}}, "states_at_the_fermi_level_per_eV_per_atom": 0.37, "mean_states_per_eV_per_atom_in_ranges_from_the_fermi_level": {"−1.5 to 0 eV": 1.32, "−0.3 to 0 eV": 0.38, "0 to 0.3 eV": 0.43, "0 to 1.5 eV": 0.51}, "shares_at_the_fermi_level_percent": {"Ni 3d": 62, "Ho 5d": 12, "B 2p": 10, "the rest": 16}, "states_at_the_fermi_level_per_eV_per_atom_of_its_element": {"Ho 5d": 0.27, "Ni 3d": 0.34, "B 2p": 0.23}}, "structure": {"cell": {"a": 4.916, "c": 6.88}, "sites": [["Ho", "1a", 0, 0, 0], ["Ho", "1b", 0, 0, 0.5], ["Ni", "2c", "1/3", "2/3", 0], ["Ni", "6i", 0.5, 0, 0.2913], ["B", "2d", "1/3", "2/3", 0.5]], "relaxed_in": "r²SCAN", "starting_structure": "a measured one from the Crystallography Open Database"}, "ground_state": {"method": "r²SCAN", "program": "our DFT code", "energy_above_hull_meV_per_atom": 0, "magnetic_order_without_4f_moments": "none"}, "notes_on_the_results": {"notes": ["Within 1.5 eV of the Fermi level the density of states, per eV and atom and averaged over about 0.1 eV, is highest (2.16) at the lower end of that range. Within 1.5 eV of the Fermi level it is lowest (0.36) at +0.80 eV."]}, "run_times": {"this_property": ["Our DFT code, r²SCAN single point with density of states (12 atoms, 320 k-points, 2,560-point k-mesh for the density of states): 17 s on 16 vCPUs (AMD EPYC)."]}}